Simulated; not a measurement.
{"property": "how strain changes a hop's barrier", "host": "4H-SiC", "formula": "SiC", "defect": "N on a site of Si paired with a vacancy of Si", "symbol": "N_Si–v_Si", "method": "Plane-wave PAW DFT, in a supercell of 160 sites with one k-point away from Γ, Gaussian smearing of 0.01 eV and no symmetry, at 0 K and without vibrations, dispersion or spin–orbit coupling. The starts are the lowest form and the highest saddle of the lowest path for long-range travel that a search with elastic bands had found in r²SCAN, without strain and with an older build. That path keeps the vacancy within 4.4 Å of the guest. r²SCAN relaxed the atoms to 0.005 eV/Å without strain, and to 0.01 at each strain of the series. The saddle, to twice those forces, came from a minimum-mode search that tested its curvature and order once but not its ends, and was mostly followed by relaxations across that mode and our own Newton steps along it. HSE06, PBEsol and DD-r²SCAN each moved the atoms again, without strain. Each method has its own lattice and elastic constants, and its cutoff's middle is 570 eV in r²SCAN, 510 eV in HSE06, 510 eV in PBEsol and 570 eV in DD-r²SCAN. DD-r²SCAN is a dielectric-dependent global hybrid on r²SCAN, whose 15.1% of exact exchange is the inverse of r²SCAN's optical permittivity. Each relaxed cell was searched for lower electronic states, with an open shell's net spin held. A strained one starts from the unstrained structure and magnetic order, so another form may come lower under strain. Dipoles come from the stress less the perfect supercell's, averaged over the defect's own symmetry. Charged formation energies have Kumagai and Oba's correction, with r²SCAN's static permittivity and its slope in the strain. Their dipoles take the band edge's own slope, in place of the program's estimated offset. A barrier is a plain difference of energies.", "known_error": "This kind missed its check against measurements. The main methods missed five measured migration volumes, all small, by 93% of their mean size on average. Only one was in a host with a gap, germanium, where r²SCAN has the right sign but over twice the size. No saddle's anisotropy was checked. A migration volume can depend on the supercell's size, mostly in oxides and Ge. In r²SCAN a larger supercell changed 13 of 77 migration volumes by over 10% and 0.5 Å³, with a median of 19% among those. Ten of them were among the 32 in oxides, and two among the five in Ge.", "definitions": "Strain and stress are positive in tension. The conventional cell's a lies along x and its b in the plane of x and y, and tensors are listed as xx, yy, zz, yz, xz and xy. The elastic dipole is minus the formation energy's slope in the strain, with the atoms' chemical potentials fixed. The relaxation volume is that energy's slope in the pressure, where 1 Å³ is 6.24 meV/GPa. It's the crystal's change of volume at a fixed number of sites. An atom's listed neighbours are only its nearest, and may leave out bonds that are over about a tenth longer. So these volumes and the series leave out the new site that a vacancy's atom may take elsewhere, which its formation volume and enthalpy would include. A charged defect's values depend on where its electrons go, and have the Fermi level tied to the valence band's top unless they name the conduction band. Where a strain splits either edge, dipoles and slopes take its mean. The barrier is the saddle's energy over the lowest form's, which needn't lie beside it, and leaves out the defect's formation. The migration dipole is the saddle's less the mean over the lowest form's orientations, and a positive migration volume means that pressure raises the barrier. Under biaxial strain the crystal is a film on the named plane with a free face, and under uniaxial stress a bar along the named direction with free sides, both by linear elasticity. Slopes are for the printed orientation under each equivalent plane or direction. The series takes at each sign the one that lowers the energy most, as if the defect could turn, and does so for the form and the saddle separately, so it gives the easiest copy of this hop, which needn't be enough for long-range travel. The barrier's slopes hold only while a strain splits the lowest form's orientations by less than kT.", "notes": ["This charge needn't be the stable one at a given Fermi level.", "Without strain, one such path runs only within one plane, or any equivalent one, and the search found none as low that spreads further.", "All the methods share a supercell and k-point that needn't have the host's symmetry. Where an unpaired electron has nearly equal orbitals to choose from, that can pick one or turn the dipole.", "PBEsol has no value for the saddle, since its spin was shared out differently."], "host_crystal": {"space_group": "P6_3mc", "a_b_c_Å": {"r²SCAN": [3.078, 3.078, 10.077], "HSE06": [3.073, 3.073, 10.056], "PBEsol": [3.078, 3.078, 10.075], "DD-r²SCAN": [3.069, 3.069, 10.048]}, "volume_per_atom_Å3": {"r²SCAN": 10.33, "HSE06": 10.28, "PBEsol": 10.33, "DD-r²SCAN": 10.25}, "bulk_modulus_GPa": {"r²SCAN": 227, "HSE06": 232, "PBEsol": 222, "DD-r²SCAN": 235}, "elastic_constants_in_r²SCAN_GPa": {"C11": 525, "C12": 108, "C13": 51, "C33": 573, "C44": 172, "C66": 208}, "band_gap_eV": {"r²SCAN": 2.61, "HSE06": 3.15, "PBEsol": 2.12, "DD-r²SCAN": 3.51}, "gap_under_pressure_meV_per_GPa": {"r²SCAN": 2.3, "HSE06": 2.3, "PBEsol": 1.1, "DD-r²SCAN": 3.0}}, "lowest_form": {"charge": -2, "net_spin_μB": 1, "structure_in_r²SCAN": {"point_group_within_0.04_Å": "1", "in_words": "One N has 1 C at 1.59 Å and 2 Si at 1.79 to 1.80 Å, and lies 0.41 Å from a site of C, which in the perfect crystal has 4 neighbours at a mean 1.89 Å. One C has 1 N at 1.59 Å and 3 C at 1.64 to 1.69 Å, and lies on a site of Si, which in the perfect crystal has 4 neighbours at a mean 1.89 Å. A site of Si, which in the perfect crystal has 4 neighbours at a mean 1.89 Å, is empty, with 3 C at 2.02 to 2.06 Å and 1 N at 2.25 Å from its middle. The largest moments, in μB, are 0.48 on C and 0.12 on C.", "nearest_atoms_Å": ["C 1.44 -0.27 0.20", "N 0.26 0.59 -0.42", "C 2.80 0.47 -0.33", "C 1.38 -1.86 -0.34", "C 1.38 -0.30 1.89", "Si -0.09 0.53 -2.19", "Si -0.10 2.24 0.22", "C -1.70 -0.33 2.25", "C -3.38 0.63 -0.46", "C -1.72 -2.27 -0.46"]}, "Bader_charges_and_volumes_in_r²SCAN": "N -1.85 e and 14.6 Å³; C +0.32 e and 6.6 Å³; the perfect host's C -2.89 e and 16.5 Å³; the perfect host's Si +2.89 e and 4.2 Å³", "elastic_dipole_eV": {"r²SCAN": [-7.8, -20.0, -8.7, 0.3, -1.0, 3.5], "HSE06": [-8.0, -20.4, -9.5, 0.3, -1.2, 3.4], "PBEsol": [-9.2, -20.3, -9.3, 0.9, -1.2, 4.0], "DD-r²SCAN": [-7.7, -20.2, -9.2, 0.3, -1.2, 3.2]}, "relaxation_volume_Å3": {"r²SCAN": -8.6, "HSE06": -8.7, "PBEsol": -9.3, "DD-r²SCAN": -8.4}, "relaxation_volume_with_the_Fermi_level_at_the_conduction_band_Å3": {"r²SCAN": -9.3, "HSE06": -9.4, "PBEsol": -9.7, "DD-r²SCAN": -9.4}}, "saddle": {"charge": -2, "net_spin_μB": 1, "structure_in_r²SCAN": {"point_group_within_0.04_Å": "1", "in_words": "One N has 3 C at 1.48 to 1.54 Å, and lies 0.43 Å from a site of Si, which in the perfect crystal has 4 neighbours at a mean 1.89 Å. One Si lies between the sites, with 3 C at 1.78 to 1.93 Å. A site of Si, which in the perfect crystal has 4 neighbours at a mean 1.89 Å, is empty, with 3 C at 1.89 to 1.97 Å and 1 C at 2.14 Å from its middle. A site of Si, which in the perfect crystal has 4 neighbours at a mean 1.89 Å, is empty, with 4 C at 2.02 to 2.17 Å from its middle. The host's other largest moves are C by 0.43 Å and C by 0.37 Å. The largest moments, in μB, are -0.51 on C, 0.41 on C, 0.32 on N and 0.15 on C.", "nearest_atoms_Å": ["N 0.15 -2.04 -0.34", "Si -0.44 0.39 0.25", "C 1.34 -1.21 -0.61", "C 0.14 -3.52 -0.62", "C -1.11 -1.20 -0.59", "C 0.04 1.83 -0.67", "C -1.28 0.77 1.95", "C -2.98 1.77 -0.63", "C 1.66 0.81 2.06", "C 3.37 1.82 -0.65"]}, "Bader_charges_and_volumes_in_r²SCAN": "N -0.85 e and 8.3 Å³; Si +2.62 e and 6.1 Å³", "elastic_dipole_eV": {"r²SCAN": [-23.0, -1.9, 21.9, -0.9, 3.7, 3.2], "HSE06": [-23.6, -2.4, 21.8, -0.8, 3.0, 3.2], "DD-r²SCAN": [-23.4, -2.1, 22.3, -0.9, 3.4, 3.5]}, "relaxation_volume_Å3": {"r²SCAN": -0.6, "HSE06": -0.9, "DD-r²SCAN": -0.6}, "relaxation_volume_with_the_Fermi_level_at_the_conduction_band_Å3": {"r²SCAN": -1.3, "HSE06": -1.6, "DD-r²SCAN": -1.6}}, "hop": {"largest_moves_between_its_ends": "Si by (1.5, -0.5, 0.2) Å", "barrier_eV": {"r²SCAN": 5.85, "HSE06": 6.18, "DD-r²SCAN": 6.15}, "migration_dipole_eV": {"r²SCAN": [-9.1, 12.0, 30.5, -0.9, 3.7, 3.2], "HSE06": [-9.5, 11.8, 31.3, -0.8, 3.0, 3.2], "DD-r²SCAN": [-9.4, 11.8, 31.5, -0.9, 3.4, 3.5]}, "migration_volume_Å3": {"r²SCAN": 7.9, "HSE06": 7.8, "DD-r²SCAN": 7.8}, "slopes_of_the_barrier": {"meV_per_%_of_biaxial_strain": {"(0 0 1)": {"r²SCAN": 25, "HSE06": 39, "DD-r²SCAN": 34}}, "meV_per_%_of_strain_under_uniaxial_stress": {"[1 0 0]": {"r²SCAN": 137, "HSE06": 144, "DD-r²SCAN": 141}, "[1 1 0]": {"r²SCAN": -87, "HSE06": -83, "DD-r²SCAN": -87}, "[0 1 0]": {"r²SCAN": -20, "HSE06": -15, "DD-r²SCAN": -14}}}, "classical_rates_with_an_assumed_prefactor_of_1e13_per_s": {"at_400_°C": {"log10_of_hops_per_s": {"r²SCAN": -30.8, "HSE06": -33.2, "DD-r²SCAN": -33.0}, "factor_at_1_GPa_of_pressure": {"r²SCAN": 0.43, "HSE06": 0.43, "DD-r²SCAN": 0.43}, "range_of_the_methods_in_decades": 2.4}, "at_1000_°C": {"log10_of_hops_per_s": {"r²SCAN": -10.2, "HSE06": -11.5, "DD-r²SCAN": -11.3}, "factor_at_1_GPa_of_pressure": {"r²SCAN": 0.64, "HSE06": 0.64, "DD-r²SCAN": 0.64}, "range_of_the_methods_in_decades": 1.3}}}, "agreement_of_the_methods": "Each of the defect's volumes and slopes has 3 to 4 methods. Of the 9 that aren't close to zero, they agree on every sign, and their range is a median 10% of the largest size.", "series_in_r²SCAN": {"hydrostatic_pressure": {"volume_change_%": [-1.5, 0.0, 1.5], "pressure_GPa": [3.51, 0.0, -3.3], "lowest_form": {"mean_distance_from_N_to_its_1_nearest_C_Å": [1.578, 1.586, 1.593], "mean_distance_from_an_empty_site_of_Si_to_its_neighbours_less_any_that_has_left_its_site_Å": [2.071, 2.097, 2.122]}, "saddle": {"mean_distance_from_N_to_its_3_nearest_C_Å": [1.504, 1.508, 1.511], "mean_distance_from_an_empty_site_of_Si_to_its_neighbours_less_any_that_has_left_its_site_Å": [2.01, 2.029, 2.049]}, "barrier_eV": [6.022, 5.853, 5.684]}, "biaxial_strain_on_(0 0 1)": {"strain_%": [-2.0, -1.0, 0.0, 1.0, 2.0], "stress_GPa": [-13.58, -6.51, 0.0, 5.98, 11.45], "volume_change_per_unit_strain": 1.82, "lowest_form": {"mean_distance_from_N_to_its_1_nearest_C_Å": [1.563, 1.574, 1.586, 1.597, 1.607], "mean_distance_from_an_empty_site_of_Si_to_its_neighbours_less_any_that_has_left_its_site_Å": [2.027, 2.062, 2.097, 2.131, 2.166]}, "saddle": {"mean_distance_from_N_to_its_3_nearest_C_Å": [1.485, 1.497, 1.508, 1.519, 1.53], "mean_distance_from_an_empty_site_of_Si_to_its_neighbours_less_any_that_has_left_its_site_Å": [1.979, 2.005, 2.029, 2.053, 2.077]}, "barrier_eV": [5.788, 5.825, 5.853, 5.876, 5.897]}, "uniaxial_stress_along_[1 0 0]_unless_another_is_named": {"strain_%": [-1.0, 0.0, 1.0], "stress_GPa": [-5.12, 0.0, 4.86], "volume_change_per_unit_strain": 0.73, "lowest_form": {"direction": ["[0 1 0]", null, "[1 0 0]"], "mean_distance_from_N_to_its_1_nearest_C_Å": [1.573, 1.586, 1.589], "mean_distance_from_an_empty_site_of_Si_to_its_neighbours_less_any_that_has_left_its_site_Å": [2.083, 2.097, 2.111]}, "saddle": {"direction": ["[1 0 0]", null, "[1 1 0]"], "mean_distance_from_N_to_its_3_nearest_C_Å": [1.504, 1.508, 1.516], "mean_distance_from_an_empty_site_of_Si_to_its_neighbours_less_any_that_has_left_its_site_Å": [2.02, 2.029, 2.036]}, "barrier_eV": [5.788, 5.853, 5.833]}}, "run_times": ["r²SCAN relaxation and search for lower states of the perfect supercell, in the DFT code (160 atoms): 89 s on 8 vCPUs (AMD EPYC).", "r²SCAN relaxation and search for lower states, in the DFT code (159 atoms): 314 s on 8 vCPUs (AMD EPYC).", "r²SCAN relaxations and searches for lower states under strain of the perfect supercell, in the DFT code, 5 runs (160 atoms): 114 to 222 s each on 8 vCPUs (AMD EPYC).", "r²SCAN relaxations and searches for lower states under strain, in the DFT code (159 atoms): 1,379 s on 8 vCPUs (Intel Xeon).", "r²SCAN saddle search and search for lower states, in the DFT code (159 atoms): 768 s on 8 vCPUs (AMD EPYC).", "r²SCAN saddle searches and searches for lower states under strain, in the DFT code (159 atoms): 1,214 s on 8 vCPUs (AMD EPYC).", "HSE06 relaxation and search for lower states of the perfect supercell, in the DFT code (160 atoms): 21 s on one H100.", "HSE06 relaxation and search for lower states, in the DFT code (159 atoms): 21 s on one H200.", "HSE06 saddle search and search for lower states, in the DFT code (159 atoms): 42 s on one H200.", "PBEsol relaxation and search for lower states of the perfect supercell, in the DFT code (160 atoms): 37 s on 8 vCPUs (AMD EPYC).", "PBEsol relaxation and search for lower states, in the DFT code (159 atoms): 92 s on 8 vCPUs (AMD EPYC).", "PBEsol saddle search and search for lower states, in the DFT code (159 atoms): 777 s on 8 vCPUs (AMD EPYC).", "DD-r²SCAN relaxation and search for lower states of the perfect supercell, in the DFT code (160 atoms): 26 s on one H100.", "DD-r²SCAN relaxation and search for lower states, in the DFT code (159 atoms): 26 s on one H200.", "DD-r²SCAN saddle search and search for lower states, in the DFT code (159 atoms): 42 s on one H200."]}